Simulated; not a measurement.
{"formula": "Pb3Sb8S15", "space_group": "C2/c", "property": "refractive index and optical absorption", "method": {"name": "r²SCAN+rVV10 by independent particles, moved to HSE06's gap, without excitons, local fields, phonons or spin–orbit coupling", "program": "dft", "known_error": "In our tests on 54 crystals with direct gaps over 1.2 eV, it missed the refractive index measured below the gap by 3% on average, while Abbe numbers were about a quarter too high, and absorption near the edge was often only half the measured."}, "notes": ["Local fields, which are strong in a molecule or a molecular ion, would lower the index most along its bonds, and can halve the birefringence. If p, d or f levels of Pb and Sb form a band edge, spin–orbit coupling mixes them, which can brighten a weak or forbidden transition, though not one that parity forbids.", "The onsets share the error of HSE06's gap. In our tests on 150 semiconductors to which it gave 1 to 4 eV, HSE06 missed the measured gap by 0.3 eV on average, and was up to about 1 eV too narrow in ionic ones.", "Coordinates of k are in the reciprocal axes of the conventional cell."], "caution": "Some of these results are doubtful; see the notes after them.", "values": {"refractive_index_at_long_wavelengths": 3.12, "electronic_permittivity": 9.72, "refractive_index_at_589_nm": 3.66, "refractive_index_at_589_nm_by_polarisation": {"at 16° from c": 3.27, "at 21° from a": 3.79, "along b": 3.89}, "birefringence_at_long_wavelengths": 0.373, "birefringence_at_589_nm": 0.623, "abbe_number": null, "onset_of_direct_absorption_at_1_per_μm_eV": 2.34, "onset_above_band_gap_eV": 0.15, "onset_of_direct_absorption_at_10_per_μm_eV": 2.51, "direct_absorption_at_589_nm_per_μm": 0, "efficiency_of_an_ideal_solar_cell_0.5_μm_thick_by_direct_absorption_percent": 14.8}, "structure": {"cell": {"a": 13.461, "b": 11.715, "c": 17.167, "beta": 94.89}, "sites": [["Pb", "4e", 0, 0.1271, 0.25], ["Pb", "8f", 0.1912, 0.4271, 0.6675], ["Sb", "8f", 0.0883, 0.4487, 0.4194], ["Sb", "8f", 0.0934, 0.1803, 0.8433], ["Sb", "8f", 0.1296, 0.1344, 0.5056], ["Sb", "8f", 0.1383, 0.247, 0.0607], ["S", "4e", 0, 0.6833, 0.25], ["S", "8f", 0.028, 0.0819, 0.0839], ["S", "8f", 0.0315, 0.3647, 0.538], ["S", "8f", 0.0678, 0.3679, 0.1624], ["S", "8f", 0.1438, 0.0482, 0.7455], ["S", "8f", 0.1858, 0.2575, 0.3991], ["S", "8f", 0.2301, 0.3209, 0.8383], ["S", "8f", 0.235, 0.0265, 0.9653]], "relaxed_in": "r²SCAN+rVV10", "starting_structure": "a measured one from the Crystallography Open Database"}, "ground_state": {"method": "r²SCAN+rVV10", "program": "dft", "energy_above_hull_meV_per_atom": 0, "magnetic_order": "none"}, "notes_on_the_results": {"notes": ["Every transition is moved up by 0.40 eV, which makes the least direct gap 2.26 eV, as in HSE06. The band gap in HSE06 is 2.19 eV, and without phonons nothing is absorbed between the two.", "The transition across r²SCAN+rVV10's least direct gap, at the zone-boundary point k = (1, 0, 0), is forbidden or nearly so: its Kane energy 2|p|²/m is under 0.01 eV. The first transition at that point whose mean Kane energy is 1 eV or more lies 0.40 eV higher.", "The polarisations' onsets lie close together: their spread, from where one reaches 1 per μm to where all do, is 0.07 eV.", "Up to 9 eV, the mean ε₂, smoothed by 0.1 eV, has a peak of 17 at 3.9 eV.", "The mean index rises by 0.7165 from 656 to 486 nm, for an Abbe number of 3.7, which doesn't count, since the crystal absorbs at or near those wavelengths.", "Sunlight (AM1.5G) offers 10.9 mA/cm² above the band gap of 2.19 eV, of which a film 500 nm thick on a mirror, with no reflection at its front, absorbs 8.5 by direct transitions. With only the radiative loss of a perfect absorber with that gap, a film's efficiency would be 14.8%.", "Spin–orbit coupling, which is left out, narrows the least direct gap by 0.14 eV, and may move the onsets by as much.", "The remaining notes are on the crystal's structure and ground state.", "Spin–orbit coupling narrows the gap in r²SCAN+rVV10 little, if at all. In our tests on such compounds of Pb, Bi or Po, that gap was typically 20 to 30% narrower than HSE06's, which may itself be too wide."]}, "run_times": {"this_property": ["HSE06 single point with band energies (52 atoms, 4 k-points, bands at 4 k-points): 38 s on 32 vCPUs (AMD EPYC).", "r²SCAN+rVV10 single point with independent-particle optics (52 atoms, 16 k-points, 494 bands, k·p interpolation between the k-points): 3.4 min on 16 vCPUs (Intel Xeon).", "r²SCAN+rVV10 single point with independent-particle optics (52 atoms, 16 k-points, 1 k-point for the optics, 91 empty bands): 38 s on 16 vCPUs (AMD EPYC).", "Together these used 85 vCPU-minutes."]}}